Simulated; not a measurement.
{"step": "Al(CH3)2Cl* → Al(CH3)2* + Cl*", "covered_by": "(Cp)*, 6 in the cell, or 3.0 a nm²", "abbreviations": {"Cp": "cyclopentadienyl, C5H5"}, "face": "Al₃Sc(111)", "about": "Part of a network of reactions for the thermal atomic layer deposition of Al3Sc on itself. The slab was cut from the crystal at rev-vdW-DF2's lattice (a = 4.094 Å), and is 7.3 Å thick, with its lowest 50% of atoms held and Al and Sc outermost. In rev-vdW-DF2 it had the lowest surface energy of 9 endings of 5 low-index faces that aren't polar, each in its smallest cell, at chemical potentials midway between those of the film's equilibria with its two neighbouring solids. In rev-vdW-DF2's tests of this slab with Cl, CO and an adatom, a finer k-mesh than the energies' moved an energy of adsorption by up to 0.03 eV (2.3%), a wider cell (where the site was the same) by 0.04 eV (2.8%), and more held layers by 0.11 eV (7.6%), where the percentages are of those energies' mean size.", "method": "Plane-wave PAW DFT in our DFT code. rev-vdW-DF2 made the structures and vibrations, from starts that learned potentials proposed, and r²SCAN+rVV10, optB88-vdW and RPBE are single points on those structures. optB88-vdW is close kin to rev-vdW-DF2, so their agreement shows little. RPBE has no dispersion, so it binds large fragments too weakly, to the slab and to each other. A star marks what is adsorbed. Energies are electronic, with no zero-point energy unless they say so. PET-MAD ran with D3 dispersion. The slab is Al84Sc28, with its lowest 56 atoms held, in a cell of 2.03 nm² by 25 Å, with a dipole correction. Its k-mesh is 2×2 shifted for structures and 2×2 shifted for energies, which are extrapolated from a Gaussian smearing of 0.2 eV. Each energy had a search for lower electronic states. rev-vdW-DF2's also tested for a magnet, and the other methods have spin only where it found one. In a bond or a structure the slab's atoms are marked (s) and the layer's (l), and z is from the slab's highest atom under the layer alone. Atoms count as bonded within 1.22 times the sum of their covalent radii plus 0.1 Å, and hollows of different stacking aren't told apart. Wavenumbers are with the slab held still, so by the reduced mass the stretch of a bond to one of its atoms is too low, by up to about half where that atom is much the lighter. The layer is held still too, so the stretch of a heavy atom's bond to one of its light atoms can be several times too low. The layer's copies are spectators, and whatever the equation names is added to them. Every structure has that same count, which stay whole on the slab but are arranged anew, and its energy is taken against the layer alone, as its own search arranged it, which needn't be the lowest way. What is added can squeeze the spectators into the rest of a small cell, which can cost more than on a wide face at this coverage. Only a metal atom that is added, bare or in a complex, may bond to spectators, and not if one of its ligands is their like. Any other bond to one counts as another species, and so as another step. Whether such a layer would form, or last at a process's temperature, isn't tested here. Each reactant and product is at its lowest found, in a cell of its own with the whole layer. But Al(CH3)2Cl* was sought by landing the free molecule, so a lower form may lie behind a barrier. A path may pass through such a form, and the values still count from the given one.", "the_layer_alone_in_rev-vdW-DF2": {"copies_by_their_bonds": {"C to 1 Sc (×5)": 6}, "it_rebuilds_the_face": "It moves atoms of the slab by up to about 1.3 Å."}, "search": "The learned potential PET-MAD began 18 scans and 40 guesses with the bonds half made, tried tops in 64 further arrangements of the spectators, and refined the lowest. DFT tried 3 of its lowest paths, and a lower one may exist. Moves between sites, of the spectators too, are taken to be faster than the step.", "known_errors": ["Against 15 barriers of small molecules on Ru, Rh, Ir and NiAl, derived from measurements (three are those of functionals that match molecular beams, one of them RPBE), the mean absolute error was 0.41 eV (46% of the mean size) in rev-vdW-DF2, 0.50 (55%) in r²SCAN+rVV10, 0.35 (39%) in optB88-vdW and 0.16 (18%) in RPBE. On average rev-vdW-DF2 put the 7 from the gas 0.56 eV (77%) too low, the 5 splittings on the surface 0.29 eV (31%) too low and the 3 recombinations 0.28 eV (22%) too high. In rev-vdW-DF2, 29 differences between them of over 0.2 eV (0.87 on average) were 58% off, and 86% had the right sign. So rev-vdW-DF2 missed our pass mark (0.2 eV and 25%, with differences under 50% off and 85% right in sign). RPBE met it. Trends between faces are barely tested. No measured case had a halogen, a precursor or a large ligand, or was on Mo or a silicide.", "In all 26 whole reactions that were checked against tabulated enthalpies (of metal halides, carbonyls and RuO₄), all four methods put the way from the gaseous precursor to the film too far uphill, by a mean 1.6 to 1.9 eV a molecule (47% to 57% of the mean size). Their spread doesn't show this error, and how it's shared among the steps is unknown.", "That check is of clean faces. Among spectators only two values were checked, water's binding among O on Ru and CO's barrier to burning among O on Rh (with 0.44 of a layer, against the measured 0.5), and the mean absolute error was 0.18 eV (20% of the mean size) in rev-vdW-DF2, 0.33 (37%) in r²SCAN+rVV10, 0.18 (21%) in optB88-vdW and 0.27 (30%) in RPBE. These are too few for a pass.", "A lower arrangement may exist. A fragment that is no step's reactant has seldom had such a start.", "Of 161 random states and tops on covered faces, a search twice as long from another seed found one lower by over 0.1 eV for 29 (18%), by 1.12 eV at most, and only a higher one for 25. It found one for 1 of the 2 that had none.", "In 14 random cases with no spin in the narrower cells, VASP's r²SCAN+rVV10 gave the saddles' heights over their two ends within 0.008 eV of this program's on average (1.0% of their mean size), and 0.04 eV at worst."], "outcome": "The top is a saddle that was converged on DFT's forces, with a negative curvature along its mode. DFT relaxations from its two sides gave the structures before and after it. Those could stop at 0.05 eV/Å, so either may be a shelf and no true minimum.", "top_above_the_reactants_eV": {"covered": {"rev-vdW-DF2": 0.33, "r²SCAN+rVV10": 0.32, "optB88-vdW": 0.37, "RPBE": 0.44, "range": "0.12 eV, 33% of their mean size (0.05 eV without RPBE)"}}, "top_above_the_free_molecule_eV": {"covered": {"rev-vdW-DF2": -0.56, "r²SCAN+rVV10": -0.62, "optB88-vdW": -0.7, "RPBE": 0.81, "range": "1.51 eV, 225% of their mean size (0.14 eV without RPBE)", "signs": "differ, but only by RPBE's"}}, "entrance": "PET-MAD pressed the molecule through the layer onto the slab and lifted it off in several ways, and DFT relaxed only the highest point of the lowest one or two, with the height of its centre held and springs that keep its bonds from stretching far, which can raise it. A point whose layer then moved by over 0.8 Å is passed over, so the easiest way in may be lower. It lay 4.7 Å from the slab, and at -0.29 eV against the free molecule in rev-vdW-DF2. So no clear barrier over the gas was seen, but the potential may hide one further in.", "rates": {"about": "By transition-state theory, at kT/h over the highest in free energy of the top and the two sides, with no tunnelling, diffusion or count of equivalent paths. Where two fragments meet, a constant is per site, and is to be multiplied by both coverages. The adsorbate's atoms vibrate harmonically on a rigid slab, with imaginary modes and those under 50 cm⁻¹ raised to that, which understates the entropy of what is loosely bound. They leave out the layer's own vibrations and the entropy of its arrangements. The products apart have no energy here, so no rise to them is counted.", "°C": [200, 300, 400], "forward": {"rev-vdW-DF2_zero_point_change_to_the_top_eV": -0.02, "rev-vdW-DF2_prefactor_over_the_top_at_300_°C_per_s": "2.0e+12", "log10_rate_constant_per_s": {"rev-vdW-DF2": [9.0, 9.6, 10.0], "r²SCAN+rVV10": [9.1, 9.7, 10.1], "optB88-vdW": [8.5, 9.2, 9.7], "RPBE": [7.8, 8.6, 9.1], "range": [1.3, 1.1, 1.0], "range_without_RPBE": [0.6, 0.5, 0.4]}}, "from_the_gas": {"about": "Of an ideal gas that is trapped at every collision, and then either leaves or takes this step, on 15 sites a nm². It assumes a free way to where the path begins, which may be a ready hole in the layer, so the real chance may be orders of magnitude lower.", "collisions_per_site_and_s_at_10_Pa": [8400.0, 7600.0, 7000.0], "log10_chance_per_collision_if_the_way_in_is_free": {"rev-vdW-DF2": [-0.9, -1.7, -2.3], "r²SCAN+rVV10": [-0.4, -1.2, -1.9], "optB88-vdW": [-0.1, -0.6, -1.2], "RPBE": [-15.4, -13.7, -12.5], "range": [15.3, 13.1, 11.3], "range_without_RPBE": [0.8, 1.1, 1.1]}}}, "in_rev-vdW-DF2": {"apart": {"Al(CH3)2Cl*": "Al to 1 Al and 1 Sc; Cl to 1 Sc", "Al(CH3)2*": "Al to 2 Al and 1 Sc; C to 1 Sc"}, "along_the_path": {"before": {"eV_against_the_top_on_the_structures_mesh": -0.27, "parting_Al1–Cl10_Å": 2.32, "bonded": "Al to 1 Al and 1 Sc; Cl to 1 Sc"}, "top": {"eV_against_the_top_on_the_structures_mesh": 0.0, "parting_Al1–Cl10_Å": 2.92, "bonded": "Al to 2 Al and 1 Sc; Cl to 1 Al and 1 Sc"}, "after": {"eV_against_the_top_on_the_structures_mesh": -0.04, "parting_Al1–Cl10_Å": 3.27, "bonded": "Al to 2 Al and 1 Sc; C to 1 Sc; Cl to 1 Al and 1 Sc"}}, "at_the_top": {"bonds_to_the_slab_Å": {"Al1–Al(s)": [2.78, 3.17], "Al1–Sc(s)": [2.93], "Cl10–Al(s)": [2.42], "Cl10–Sc(s)": [2.66]}, "own_bonds_Å": {"Al1–C2": 2.01, "Al1–C6": 1.98}, "bader_charge_e": -0.92, "bader_charges_e": {"Al1": 1.36, "C2": -0.69, "C6": -0.7, "Cl10": -0.84}, "work_function_eV": {"the_layer_alone": 4.02, "with_it": 4.16}, "wavenumbers_cm-1": "43 77 85 97 139 143 170 190 200 234 266 287 534 559 593 627 635 714 1153 1176 1380 1393 1404 1419 2895 2922 2964 2979 2986 3079", "to_the_nearest_spectators_Å": ["H5–H(l) 1.94", "H4–H(l) 2.35", "Cl10–H(l) 2.71"], "structure_Å": "Al1 0.00 0.00 1.27; C2 1.53 -1.13 1.92; H3 2.08 -0.50 2.64; H4 2.28 -1.52 1.20; H5 1.13 -1.99 2.48; C6 -0.68 0.78 2.96; H7 -0.77 -0.07 3.67; H8 0.13 1.41 3.35; H9 -1.60 1.36 3.01; Cl10 2.36 1.64 0.78; Sc(s) 1.64 -0.03 -1.16; Al(s) -0.61 1.83 -1.25; Al(s) -1.19 -0.99 -1.04; Al(s) 2.12 2.88 -1.29; H(l) 0.42 -3.49 1.47; H(l) 3.63 -3.42 1.47; H(l) 3.63 3.88 1.63"}}, "notes": ["On the clean face's lowest proposed path DFT found no saddle, as it only falls towards the products, so there is no top to compare.", "Some of the clean face's values are from a cell of another width.", "In RPBE the reactant lies above the free molecule at this structure, so barriers and rates from that state mean little there."], "doubts": ["Some of these results are doubtful; see the notes after them."], "notes_on_the_results": {"doubts": ["Al(CH3)2Cl*, with the layer, moves an atom of the slab by about 1.34 Å, so it doesn't simply lie on the face as that was cut.", "In rev-vdW-DF2 2 of 5 starts of Al(CH3)2Cl* on the clean face didn't stay as they were. The lowest of those became Al(CH3)2* + Cl*, 0.12 eV below the given state, which may be short-lived.", "Al(CH3)2*, with the layer, moves an atom of the slab by about 1.31 Å, so it doesn't simply lie on the face as that was cut.", "On a rigid slab the saddle has no imaginary mode, so its lowest one is left out of the rates.", "The top, with the layer, moves an atom of the slab by about 1.38 Å, so it doesn't simply lie on the face as that was cut."]}, "run_times": ["a search for a fragment's layers with the learned potential PET-MAD (192 atoms): 4,096 s on 16 vCPUs (AMD EPYC).", "anneals by molecular dynamics, and relaxations with a learned potential, and not DFT (172 atoms): 144 s on one shared H100.", "relaxations with a learned potential, and not DFT (172 atoms): 4 s on one shared H100.", "rev-vdW-DF2 relaxation of a slab in our DFT code, 5 runs (172 atoms): 231 to 476 s each on 16 vCPUs (AMD EPYC).", "rev-vdW-DF2 single point on a slab in our DFT code, with a search for lower electronic states, 3 runs (172 to 182 atoms): 57 to 243 s each on 16 vCPUs (AMD EPYC, Intel Xeon).", "a search for a fragment's poses with the learned potential PET-MAD (122 atoms): 1,122 s on 16 vCPUs (AMD EPYC).", "a search for a step's saddles with the learned potential PET-MAD, 2 runs (122 to 182 atoms): 858 to 3,137 s each on 16 vCPUs (AMD EPYC, Intel Xeon).", "a search for a fragment's poses among spectators with the learned potential PET-MAD (182 atoms): 4,898 s on 16 vCPUs (Intel Xeon).", "rev-vdW-DF2 search for a saddle and its ends in our DFT code, with the learned potential PET-MAD choosing the steps (182 atoms): 1,188 s on 16 vCPUs (AMD EPYC).", "r²SCAN+rVV10 single point on a slab in our DFT code, with a search for lower electronic states, 2 runs (172 to 182 atoms): 101 to 279 s each on 16 vCPUs (AMD EPYC).", "optB88-vdW single point on a slab in our DFT code, with a search for lower electronic states, 2 runs (172 to 182 atoms): 44 to 57 s each on 16 vCPUs (AMD EPYC).", "RPBE single point on a slab in our DFT code, with a search for lower electronic states, 2 runs (172 to 182 atoms): 45 to 52 s each on 16 vCPUs (AMD EPYC, Intel Xeon).", "rev-vdW-DF2 force constants of an adsorbate by finite differences in our DFT code, 2 runs (182 atoms): 783 to 998 s each on 16 vCPUs (AMD EPYC, Intel Xeon)."]}